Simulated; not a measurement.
{"formula": "BaF2", "space_group": "Fm-3m", "property": "Bader charges", "method": {"name": "r²SCAN, with Bader's analysis of the density", "program": "our DFT code", "known_error": "In our tests on over 100 crystals, our DFT code's and VASP's mean charges of an element differed by 0.01 e in the median, and by about 0.3 e at most, in perchlorates, where our DFT code's match a calculation with all the electrons."}, "notes": ["A Bader charge is not an oxidation state: in a salt it's usually smaller, and in an alloy it also counts how the atoms share the space.", "Our own script averages the atoms' charges, and gives any maximum of the density on a bond between two like atoms of a non-metal or metalloid to those atoms.", "The remaining notes are on the crystal's structure and ground state.", "The gap of a halide in r²SCAN is typically 25 to 35% too narrow, by our tests."], "values": {"mean_charges_e": {"Ba": 1.72, "F": -0.86}, "mean_basin_volumes_Å3": {"Ba": 24.2, "F": 16.6}}, "structure": {"cell": {"a": 6.195}, "sites": [["Ba", "4a", 0, 0, 0], ["F", "8c", 0.25, 0.25, 0.25]], "relaxed_in": "r²SCAN", "starting_structure": "a calculated one from the Open Quantum Materials Database"}, "ground_state": {"method": "r²SCAN", "program": "our DFT code", "energy_above_hull_meV_per_atom": 0, "magnetic_order": "none"}, "notes_on_the_results": {"notes": ["The basins leave out 3% of the cell, where the density is under 0.001 electrons per bohr³.", "The remaining notes are on the crystal's structure and ground state.", "The crystal's relaxation began in space group C2/m with 3 atoms in the primitive cell, and ended within 0.03 Å of the higher symmetry of space group Fm-3m."]}, "run_times": {"this_property": ["Our DFT code, r²SCAN single point with Bader charges (3 atoms, 576 k-points): 4 s on 4 vCPUs (Intel Xeon)."]}}